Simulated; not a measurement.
{"formula": "Gd3Al4CmO12", "space_group": "Pm", "property": "refractive index and optical absorption", "method": {"name": "r²SCAN by independent particles, moved to HSE06's gap, without excitons, local fields, phonons or spin–orbit coupling", "program": "dft", "known_error": "We have no test on magnets, and in our tests on 54 other crystals with direct gaps over 1.2 eV, it missed the refractive index measured below the gap by 3% on average."}, "notes": ["Spin–orbit coupling, which is left out, narrows the band gap by an estimated 0.66 eV, and may move the onsets by as much.", "The onsets share the error of HSE06's gap. We have no test on such magnets, and in our tests on four magnetic dioxides of actinides HSE06 missed the measured gap by 0.3 eV on average.", "Coordinates of k are in the reciprocal axes of the conventional cell.", "The remaining notes are on the crystal's structure and ground state.", "Nearly all the compounds of Cm from which the hull is built are copies of like elements' compounds, so a missing competing phase is likelier than usual.", "The gap in r²SCAN is typically 20 to 30% too narrow, by our tests.", "With spin–orbit coupling a gap in r²SCAN is usually too narrow, so it needn't be nearer the real one than the gap without.", "r²SCAN can choose the wrong magnetic order, or give one to a crystal that really has none."], "structure": {"cell": {"a": 5.266, "b": 7.464, "c": 5.308, "beta": 90.09}, "sites": [["Gd", "1a", 0, 0, 0], ["Gd", "1a", 0.484, 0, 0.4984], ["Gd", "1b", 0.5, 0.5, 0.4248], ["Al", "2c", 0.4914, 0.2487, 0.9618], ["Al", "2c", 0.9912, 0.2488, 0.4625], ["Cm", "1b", 0.9829, 0.5, 0.9295], ["O", "1a", 0.5655, 0, 0.9457], ["O", "1a", 0.9184, 0, 0.4489], ["O", "1b", 0.0647, 0.5, 0.4712], ["O", "1b", 0.4246, 0.5, 0.9778], ["O", "2c", 0.2092, 0.21, 0.7446], ["O", "2c", 0.2729, 0.2101, 0.2441], ["O", "2c", 0.7074, 0.2882, 0.6775], ["O", "2c", 0.7714, 0.285, 0.1815]], "relaxed_in": "r²SCAN", "starting_structure": "a guess, made by putting other elements into another crystal's structure, with its cell estimated from like compounds, by learned potentials and a fit to DFT's volumes"}, "values": {"refractive_index_at_long_wavelengths": 1.92, "electronic_permittivity": 3.7, "refractive_index_at_589_nm": 1.94, "refractive_index_at_589_nm_by_polarisation": {"along b": 1.93, "along c": 1.94, "along a": 1.96}, "birefringence_at_long_wavelengths": 0.023, "birefringence_at_589_nm": 0.024, "abbe_number": 68, "onset_of_direct_absorption_at_1_per_μm_eV": 6.34, "onset_above_band_gap_eV": 0.08, "onset_of_direct_absorption_at_10_per_μm_eV": 7.4, "direct_absorption_at_589_nm_per_μm": 0, "efficiency_of_an_ideal_solar_cell_0.5_μm_thick_by_direct_absorption_percent": 0.0}, "ground_state": {"method": "r²SCAN", "program": "dft", "energy_above_hull_meV_per_atom": 2, "magnetic_order": "ferrimagnetic"}, "notes_on_the_results": {"notes": ["Every transition is moved up by 2.38 eV, which makes the least direct gap 6.31 eV, as in HSE06. The band gap in HSE06 is 6.26 eV, and without phonons nothing is absorbed between the two. The calculated cell is nearly 2 copies of a smaller one, whose bands it folds together, so the least direct gap here may be an indirect gap of that smaller cell.", "The transition across r²SCAN's least direct gap, at the zone-boundary point k = (0, 0.5, 0.5) in this cell's folded zone, is weak: its Kane energy 2|p|²/m is 0.06 eV, as a mean over polarisations. That is summed over the 2 transitions within about 0.03 eV of the lowest. The first transition at that point whose mean Kane energy is 1 eV or more lies 2.12 eV higher.", "Some polarisation reaches 1 per μm at 6.31 eV, and at 6.42 eV all of them do, a spread of 0.11 eV. The first polarisation lies nearly perpendicular to the bc plane and the last along b, 90° apart.", "Up to 13 eV, the mean ε₂, smoothed by 0.1 eV, has a peak of 6.0 at 11.5 eV.", "In a magnet one shift for all transitions is crude, and those within an ion's own shell, which colour many such crystals, are missing. If p, d or f levels of Cm form a band edge, spin–orbit coupling mixes them, which can brighten a weak or forbidden transition, though not one that parity forbids, and can shrink the spread between polarisations. r²SCAN misplaces the f levels of Gd and Cm, so the transitions from or to them are unreliable."]}, "run_times": {"this_property": ["HSE06 single point with band energies (20 atoms, 24 k-points, bands at 5 k-points, spin-polarised): 1.9 min on 16 vCPUs (AMD EPYC).", "r²SCAN single point with independent-particle optics, 2 runs (20 atoms, 200 k-points, spin-polarised): 2.8 min (1 k-point for the optics, 80 empty bands) and 11 min (99 empty bands, k·p interpolation between the k-points) on 16 vCPUs (Intel Xeon).", "Together these used 4.1 vCPU-hours."]}}